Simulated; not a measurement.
{"formula": "Mo5Ge3", "space_group": "P6_3/mcm", "property": "relaxed structure and ground state", "method": {"name": "vdW-DF3-opt2", "program": "VASP 6.6.1", "in_general": "The crystal is relaxed with density functional theory in VASP, a plane-wave PAW code, using vdW-DF3-opt2, a nonlocal van der Waals functional, with spin. DFT starts from a learned potential's guess (PET-MAD or PET-OMat) where that lies near the starting structure, and from the starting structure too where the guess goes far. A few collinear magnetic orders are tried wherever a moment survives, and the relaxation keeps the starting symmetry unless such an order lowers it. All this is at 0 K, for perfectly ordered crystals, without zero-point energy, spin–orbit coupling or a Hubbard U. VASP gives the energies, forces and stresses, and our own optimiser moves the atoms and the cell, with the stress corrected for the finite cutoff."}, "values": {"volume_Å3_per_atom": 15.22, "density_g_per_cm3": 9.52, "formation_energy_eV_per_atom": -0.008, "band_gap_eV": 0.0, "magnetic_order": "none"}, "structure": {"cell": {"a": 7.414, "c": 5.115}, "sites": [["Mo", "4d", "1/3", "2/3", 0], ["Mo", "6g", 0.2311, 0, 0.25], ["Ge", "6g", 0.6057, 0, 0.25]], "relaxed_in": "vdW-DF3-opt2", "starting_structure": "a calculated one from the Materials Project", "before_relaxation": {"space_group": "P6_3/mcm", "cell": {"a": 7.478, "c": 5.129}, "sites": [["Mo", "4d", "1/3", "2/3", 0], ["Mo", "6g", 0.2328, 0, 0.25], ["Ge", "6g", 0.6074, 0, 0.25]]}}, "notes_on_the_results": {"notes": ["Relaxed Mo₅Ge₃: space group P6_3/mcm, 16 atoms in the primitive cell, 15.22 Å³ per atom, 9.52 g/cm³", "Neighbours: Mo1 has 8 Mo (2 at 2.56 and 6 at 3.19 Å) and 6 Ge at 2.61 Å. Mo2 has 5 Ge (2 at 2.54, 1 at 2.78 and 2 at 2.83 Å) and 10 Mo (2 at 2.97, 4 at 3.08 and 4 at 3.19 Å). Ge has 9 Mo at 2.54 to 2.83 Å and 2 Ge at 3.00 Å.", "Formation energy: −0.008 eV per atom, from bcc Mo (space group Im-3m) and Ge (space group Fd-3m).", "Magnetism: no moments. No lower state came from starting with parallel or opposed spins.", "Band gap (vdW-DF3-opt2): none, so it is a metal. The density of states at the Fermi level, averaged over about 0.1 eV, is 0.88 per eV per atom."]}, "run_times": {"this_calculation": ["The learned potential PET-MAD, first guess at the structure, which DFT may not use (16 atoms): 16 s on 4 vCPUs (Intel Xeon).", "VASP, vdW-DF3-opt2 single point, 10 runs (16 atoms): from 67 s (150 k-points, light settings) to 4.8 min (150 k-points, spin-polarised, light settings) on 32 vCPUs, summing to 26 min.", "The learned potential PET-OMat, finite-difference Hessian to precondition DFT's relaxation, 2 runs (16 atoms): 10 to 17 s each on 4 vCPUs (AMD EPYC).", "VASP, vdW-DF3-opt2 relaxation, 2 runs (16 atoms, 3 steps): 3.9 min (96 k-points) and 5.0 min (216 k-points) on 32 vCPUs.", "VASP, vdW-DF3-opt2 single point with band energies (16 atoms, 216 k-points, bands at 72 k-points): 7.7 min on 32 vCPUs (Intel Xeon).", "Together these used 23 vCPU-hours."]}}